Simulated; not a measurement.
{"material": "amorphous SiO₂/largely crystalline HfO₂ with an oxide layer of 75% Tb and 25% Mg", "family": "dipole layers between amorphous silica and largely crystalline hafnia", "design": {"dopant": "Tb", "codopant": "Mg", "share": 25}, "added_cations_1e14_per_cm2": {"Mg": 1.81, "Tb": 5.44}, "method": "Learned potentials made this structure. NEP89 quenched the two films, and PET-MAD relaxed them, and then, with every mass set to 25 u, melted the middle of the stack at 5000 K, held it at 3200 K for 4.5 ps, cooled it to 1400 K in 9 ps and then to 100 K, and relaxed it. r²SCAN in our DFT code at 500 eV (PAW, Γ point, dipole correction) then relaxed it for up to 12 steps, towards 0.12 eV/Å. Atoms tagged 0 stayed where the potentials put them, and those tagged 2 moved as one body. The undoped stacks' and crystalline oxides' values were calculated beforehand in our DFT code, with the same PAW files. A threshold shift is the vacuum step of a blank, which is the same stack with a layer of HfO₂, less this stack's. The learned potential is poor for open 4f shells, so it melted Y in place of Tb, and only the DFT relaxation tells the two apart. There Tb is trivalent, with its 4f electrons held in the core, so their levels are left out of the gap.", "check_against_measurements": "This method missed its check: for six elements, differences between mean shifts were 0.32 V off, where 0.25 was allowed and predicting no change gives 0.44. That supports a large change's direction, and not its size. The other quantities are unchecked. No measured shift was compared for Tb.", "limits": "There is no silicon channel, gate metal or fixed charge, and the layer was put at the interface by hand. The potentials have no explicit long-range electrostatics. PET-MAD's energies favour large dipoles more than r²SCAN's do, so it probably exaggerates differences between layers. The slab's free faces can set its gap. The melt's height is fixed by an assumed volume for each oxide, which the added thickness mostly repeats.", "note": "This is one small glass. Its step scatters from glass to glass by 0.6 to 1.2 V, depending on the layer, so only the mean of many is a prediction. A state's shares are as our DFT code divides it among the atoms, and another division would give other shares.", "caution": "Some of these results are doubtful; see the notes after them.", "zero_of_the_shifts": "The blank only adds HfO₂ to HfO₂, which should shift nothing, yet its vacuum step lies 0.26 ± 0.05 V from that of the stack with no layer, for an unknown cause. So the zero of these shifts is unsure by about that much, and those from the blank were mostly more negative than the measured ones.", "threshold_shift_of_all_cells_V": {"mean": -0.389, "standard_error": 0.071, "cells": 128, "mean_from_the_stack_with_no_layer": -0.124}, "r2SCAN": {"vacuum_step_hafnia_less_silica_eV": -1.511, "slab_gap_eV": 3.808, "highest_filled_state_shares": {"O": 0.94, "Si": 0.04, "Hf": 0.0, "Tb": 0.02, "Mg": 0.0}, "lowest_empty_state_shares": {"O": 0.43, "Si": 0.0, "Hf": 0.57, "Tb": 0.0, "Mg": 0.0}, "threshold_shift_V": 0.088, "largest_force_left_eV_per_angstrom": 0.066, "dopants": {"Mg": {"effective_coordination_number": 4.41, "oxygen_bond_angstrom": 2.005, "share_of_its_oxygens_on_Si": 0.33, "share_of_its_oxygens_on_Hf": 0.67}, "Tb": {"effective_coordination_number": 4.9, "oxygen_bond_angstrom": 2.278, "share_of_its_oxygens_on_Si": 0.56, "share_of_its_oxygens_on_Hf": 0.48}}, "Si_O_Si_bridges": 41, "oxygens_on_one_Si": 14, "O_O_bonds": 0}, "structure_from_the_learned_potentials": {"cell_angstrom": [10.5, 10.5, 29.0], "elements": "O O Si O O O O O O Si Si O Si Si Si O O O Si O O O Si O O O Si Si O O Si O O O Si O Si O O Si O O O O O Si O Si O Si Si O O Si Si Si O O O O O Si O O O O Si Si O O O O Hf Hf O Hf O O Hf O Hf O O Hf Hf O Hf O Hf O O O O O O Hf O O O O O Hf O Hf O O Hf Hf O O Hf O O O O O O O O O Hf O O O O Hf O O Hf Hf Hf O O Hf O Hf Hf O O O O O Hf O Tb O Mg Tb Tb O O O O Mg Tb O O O Tb O O O Tb", "tags": "1000010001111101010001000001111010010001110111011001110010010001001010101112121211112221212222111111221111212121222121221211221211112222222211221111111111111111111", "positions_angstrom": [[5.263, 4.472, 10.261], [2.27, 1.735, 8.47], [4.449, 5.534, 6.272], [8.019, 7.15, 5.279], [8.524, 3.012, 6.504], [0.732, 4.09, 10.397], [5.318, 6.712, 5.531], [0.569, 9.319, 8.72], [6.514, 10.289, 7.77], [2.912, 0.787, 9.617], [10.109, 6.319, 12.265], [5.895, 8.522, 9.88], [2.876, 10.208, 12.09], [0.42, 9.095, 13.38], [6.81, 8.898, 8.587], [5.752, 0.918, 15.27], [5.598, 1.404, 5.907], [8.337, 9.07, 9.222], [6.651, 0.181, 6.172], [6.735, 7.722, 7.477], [9.37, 0.597, 7.923], [3.448, 0.997, 12.907], [8.494, 4.187, 7.616], [1.124, 5.967, 8.395], [9.398, 8.479, 6.97], [2.342, 7.92, 7.248], [1.857, 1.486, 6.882], [9.879, 3.176, 10.189], [4.183, 1.476, 10.425], [8.743, 4.071, 13.939], [6.56, 1.742, 14.128], [7.057, 4.287, 8.317], [4.785, 5.849, 12.403], [2.818, 5.676, 6.178], [5.484, 4.293, 8.662], [0.268, 2.357, 13.592], [4.62, 2.615, 6.404], [8.17, 0.663, 5.735], [8.886, 5.684, 7.2], [5.852, 9.18, 11.395], [10.341, 7.591, 13.273], [6.219, 8.295, 12.724], [1.88, 10.378, 6.65], [2.811, 5.639, 10.496], [10.147, 1.626, 10.343], [1.255, 5.553, 9.977], [4.791, 5.529, 7.867], [10.359, 3.85, 13.892], [6.713, 0.001, 11.333], [1.972, 9.331, 7.883], [1.638, 6.504, 6.928], [8.568, 3.44, 11.191], [9.957, 10.118, 12.653], [4.039, 4.955, 11.313], [9.27, 1.555, 6.6], [6.573, 7.714, 5.857], [8.481, 6.29, 12.309], [0.367, 1.914, 6.323], [4.869, 4.063, 5.672], [5.78, 2.198, 12.673], [4.868, 2.918, 8.006], [9.285, 6.987, 6.318], [3.149, 9.836, 8.875], [6.818, 5.757, 14.525], [9.59, 3.572, 8.644], [6.321, 9.27, 5.385], [4.273, 2.06, 11.977], [9.541, 9.507, 8.226], [2.002, 0.281, 10.878], [3.066, 2.214, 6.085], [0.318, 6.606, 10.829], [0.346, 6.641, 5.927], [4.687, 1.745, 19.521], [9.782, 1.989, 17.919], [8.153, 2.694, 16.951], [3.05, 0.84, 22.183], [4.373, 6.065, 17.753], [8.299, 9.932, 21.705], [5.17, 5.792, 15.92], [6.548, 7.527, 23.718], [8.323, 4.69, 15.874], [5.684, 7.925, 15.519], [1.187, 2.969, 17.965], [5.164, 9.754, 16.53], [10.049, 6.088, 22.195], [3.045, 4.714, 23.668], [8.302, 3.423, 23.291], [6.629, 4.799, 16.956], [4.8, 8.675, 23.289], [8.845, 8.066, 18.69], [1.3, 7.204, 21.902], [4.798, 1.959, 21.898], [4.8, 7.206, 21.9], [3.047, 9.964, 23.651], [9.783, 3.246, 19.695], [7.751, 9.67, 19.18], [6.956, 9.881, 17.407], [3.842, 8.987, 18.006], [1.119, 8.132, 17.428], [9.282, 0.523, 19.105], [10.048, 7.526, 23.717], [3.049, 6.087, 22.195], [0.162, 1.016, 16.453], [1.158, 4.238, 19.514], [3.594, 3.521, 11.978], [3.512, 9.507, 15.3], [6.548, 6.09, 22.192], [4.286, 8.791, 19.996], [10.053, 2.274, 23.711], [2.01, 9.082, 12.897], [8.299, 8.678, 23.29], [9.172, 5.05, 17.76], [8.304, 4.682, 21.712], [1.303, 1.958, 21.893], [1.295, 9.93, 21.704], [6.354, 0.808, 20.053], [6.552, 9.97, 23.661], [3.205, 3.743, 19.673], [4.805, 9.931, 21.705], [10.054, 4.716, 23.669], [10.006, 6.961, 17.655], [3.049, 2.27, 23.718], [5.736, 3.384, 18.833], [3.324, 0.392, 20.068], [4.795, 4.68, 21.712], [4.799, 3.423, 23.293], [6.608, 3.213, 14.826], [6.55, 4.717, 23.663], [4.767, 5.098, 19.45], [5.92, 2.752, 16.764], [8.442, 4.778, 19.6], [3.378, 6.825, 19.997], [8.298, 7.207, 21.9], [10.051, 0.839, 22.185], [6.549, 2.276, 23.714], [1.3, 8.674, 23.289], [6.549, 0.841, 22.186], [3.052, 7.524, 23.721], [10.049, 9.968, 23.66], [8.301, 1.958, 21.898], [1.441, 5.614, 18.034], [4.302, 3.804, 16.171], [1.302, 3.422, 23.291], [1.3, 4.678, 21.71], [7.763, 7.625, 14.185], [3.374, 6.199, 15.121], [9.95, 0.888, 14.573], [7.098, 4.593, 12.538], [8.616, 0.982, 11.637], [4.74, 1.199, 17.61], [0.172, 4.288, 15.457], [4.19, 9.286, 11.751], [0.383, 9.536, 14.91], [2.736, 7.169, 18.042], [4.096, 7.863, 13.808], [10.07, 5.847, 20.029], [8.991, 6.741, 15.888], [6.622, 5.686, 20.055], [2.133, 4.329, 16.373], [0.391, 5.056, 12.922], [6.117, 8.533, 19.753], [8.009, 1.132, 13.824], [1.738, 9.953, 16.546]]}, "structure_after_r2SCAN": {"cell_angstrom": [10.5, 10.5, 29.0], "elements": "O O Si O O O O O O Si Si O Si Si Si O O O Si O O O Si O O O Si Si O O Si O O O Si O Si O O Si O O O O O Si O Si O Si Si O O Si Si Si O O O O O Si O O O O Si Si O O O O Hf Hf O Hf O O Hf O Hf O O Hf Hf O Hf O Hf O O O O O O Hf O O O O O Hf O Hf O O Hf Hf O O Hf O O O O O O O O O Hf O O O O Hf O O Hf Hf Hf O O Hf O Hf Hf O O O O O Hf O Tb O Mg Tb Tb O O O O Mg Tb O O O Tb O O O Tb", "tags": "1000010001111101010001000001111010010001110111011001110010010001001010101112121211112221212222111111221111212121222121221211221211112222222211221111111111111111111", "positions_angstrom": [[5.292, 4.466, 10.267], [2.27, 1.735, 8.47], [4.449, 5.534, 6.272], [8.019, 7.15, 5.279], [8.524, 3.012, 6.504], [0.824, 3.99, 10.302], [5.318, 6.712, 5.531], [0.569, 9.319, 8.72], [6.514, 10.289, 7.77], [2.916, 0.791, 9.606], [10.239, 6.174, 12.331], [5.873, 8.537, 9.863], [2.842, 10.259, 12.079], [0.382, 8.897, 13.321], [6.81, 8.898, 8.587], [5.606, 0.911, 15.169], [5.598, 1.404, 5.907], [8.336, 9.064, 9.217], [6.651, 0.181, 6.172], [6.735, 7.722, 7.477], [9.37, 0.597, 7.923], [3.405, 1.056, 12.888], [8.494, 4.187, 7.616], [1.124, 5.967, 8.395], [9.398, 8.479, 6.97], [2.342, 7.92, 7.248], [1.857, 1.486, 6.882], [9.903, 3.155, 10.172], [4.188, 1.486, 10.401], [8.67, 3.974, 13.861], [6.493, 1.702, 14.071], [7.057, 4.287, 8.317], [4.755, 5.876, 12.376], [2.818, 5.676, 6.178], [5.484, 4.293, 8.662], [-0.102, 2.025, 13.363], [4.62, 2.615, 6.404], [8.17, 0.663, 5.735], [8.886, 5.684, 7.2], [5.832, 9.22, 11.366], [10.799, 7.279, 13.398], [6.168, 8.282, 12.661], [1.88, 10.378, 6.65], [2.846, 5.618, 10.432], [10.124, 1.597, 10.323], [1.284, 5.488, 9.948], [4.791, 5.529, 7.867], [10.24, 3.568, 13.747], [6.713, 0.028, 11.316], [1.972, 9.331, 7.883], [1.638, 6.504, 6.928], [8.633, 3.526, 11.161], [9.644, 9.465, 12.487], [4.045, 4.958, 11.288], [9.27, 1.555, 6.6], [6.573, 7.714, 5.857], [8.614, 6.325, 12.414], [0.367, 1.914, 6.323], [4.869, 4.063, 5.672], [5.771, 2.196, 12.62], [4.868, 2.918, 8.006], [9.285, 6.987, 6.318], [3.149, 9.836, 8.875], [6.801, 5.747, 14.437], [9.59, 3.572, 8.644], [6.321, 9.27, 5.385], [4.266, 2.076, 11.944], [9.541, 9.507, 8.226], [1.98, 0.335, 10.857], [3.066, 2.214, 6.085], [0.353, 6.484, 10.856], [0.346, 6.641, 5.927], [4.443, 1.802, 19.345], [9.666, 1.967, 17.921], [8.042, 2.65, 16.947], [2.837, 0.898, 21.982], [4.274, 6.076, 17.597], [8.086, 9.99, 21.503], [5.126, 5.768, 15.796], [6.335, 7.584, 23.516], [8.252, 4.672, 15.765], [5.615, 7.916, 15.429], [1.047, 2.944, 17.882], [5.064, 9.742, 16.405], [9.836, 6.145, 21.993], [2.832, 4.771, 23.466], [8.09, 3.481, 23.089], [6.581, 4.804, 16.881], [4.588, 8.732, 23.087], [8.693, 8.164, 18.504], [1.088, 7.262, 21.7], [4.585, 2.016, 21.696], [4.587, 7.264, 21.698], [2.834, 10.022, 23.45], [9.629, 3.289, 19.62], [7.598, 9.732, 19.084], [6.854, 10.022, 17.293], [3.694, 8.992, 17.838], [0.994, 8.11, 17.324], [9.163, 0.574, 19.198], [9.835, 7.584, 23.516], [2.836, 6.145, 21.993], [0.015, 0.89, 16.515], [0.984, 4.258, 19.348], [3.59, 3.538, 11.964], [3.437, 9.502, 15.167], [6.336, 6.148, 21.99], [4.122, 8.814, 19.828], [9.84, 2.331, 23.509], [1.952, 9.137, 12.832], [8.086, 8.735, 23.088], [9.132, 4.99, 17.617], [8.091, 4.74, 21.51], [1.09, 2.015, 21.691], [1.082, 9.987, 21.502], [6.144, 0.856, 19.879], [6.339, 10.027, 23.459], [3.068, 3.712, 19.488], [4.592, 9.988, 21.504], [9.841, 4.774, 23.467], [9.892, 6.953, 17.629], [2.836, 2.328, 23.516], [5.633, 3.394, 18.73], [3.116, 0.415, 19.869], [4.582, 4.738, 21.51], [4.586, 3.481, 23.091], [6.588, 3.162, 14.791], [6.337, 4.774, 23.461], [4.611, 5.1, 19.288], [5.85, 2.704, 16.685], [8.213, 4.742, 19.386], [3.199, 6.817, 19.815], [8.085, 7.264, 21.698], [9.838, 0.896, 21.983], [6.336, 2.334, 23.512], [1.087, 8.731, 23.087], [6.336, 0.898, 21.984], [2.839, 7.582, 23.519], [9.836, 10.025, 23.458], [8.088, 2.015, 21.696], [1.337, 5.603, 17.875], [4.267, 3.797, 16.055], [1.089, 3.48, 23.089], [1.087, 4.736, 21.508], [7.758, 7.671, 14.107], [3.297, 6.165, 15.035], [9.723, 0.791, 14.749], [7.13, 4.628, 12.411], [8.738, 0.813, 11.711], [4.56, 1.211, 17.465], [0.184, 3.903, 15.288], [4.169, 9.36, 11.721], [0.262, 9.55, 14.778], [2.629, 7.151, 17.865], [4.033, 7.838, 13.69], [9.828, 5.916, 19.803], [8.962, 6.69, 15.798], [6.44, 5.738, 19.871], [2.098, 4.343, 16.214], [0.37, 4.754, 12.816], [5.952, 8.576, 19.589], [7.902, 0.961, 13.866], [1.667, 9.921, 16.471]]}, "notes_on_the_results": {"known_limit": "Where our DFT code holds a lanthanide's 4f shell in the core, it uses pslibrary's PAW files with an added f projector. That projector was set by agreement with VASP, so a repeat in VASP isn't wholly independent. "}, "run_times": ["melt and quench of 2 cells with the learned potential PET-MAD, 64 runs (163 atoms): 2,876 to 5,284 s each on 4 vCPUs (AMD EPYC, Intel Xeon).", "r²SCAN relaxation in our DFT code, 128 runs (163 atoms): 132 to 1,214 s each on 16 vCPUs (AMD EPYC, Intel Xeon).", "HSE06 single point in our DFT code, 4 runs (163 atoms): 536 to 1,090 s each on 16 vCPUs (AMD EPYC, Intel Xeon)."]}